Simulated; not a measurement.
{"step": "BH2Cl* → BH2* + Cl*", "face": "Mo(111)", "about": "Part of a network of reactions for the thermal atomic layer deposition of Mo on itself. The slab was cut from the crystal at rev-vdW-DF2's lattice (a = 3.149 Å), and is 9.7 Å thick, with its lowest 50% of atoms held. In rev-vdW-DF2 its surface energy is 8% above that of the lowest face that was tried, (110). In rev-vdW-DF2's tests of this slab with Cl, CO and an adatom, a finer k-mesh than the energies' moved an energy of adsorption by up to 0.03 eV (1.5%), a wider cell (where the site was the same) by 0.010 eV (0.6%), and more held layers by 0.06 eV (3.7%), where the percentages are of those energies' mean size.", "method": "Plane-wave PAW DFT in our DFT code. rev-vdW-DF2 made the structures and vibrations, from starts that learned potentials proposed, and r²SCAN+rVV10, optB88-vdW and RPBE are single points on those structures. optB88-vdW is close kin to rev-vdW-DF2, so their agreement shows little, and RPBE has no dispersion, so it binds large fragments too weakly. A star marks what is adsorbed. Each fragment is alone in its cell on a clean face, where a film that grows is crowded and rough. Energies are electronic, with no zero-point energy unless they say so. The slab is Mo84, with its lowest 42 atoms held, in a cell of 1.20 nm² by 25 Å, with a dipole correction. Its k-mesh is 2×2 shifted for structures and 3×3 shifted for energies, which are extrapolated from a Gaussian smearing of 0.2 eV. Each energy had a search for lower electronic states. rev-vdW-DF2's also tested for a magnet, and the other methods have spin only where it found one. Wavenumbers are with the slab held still, so by the reduced mass the stretch of a bond to one of its atoms is too low, by up to about half where that atom is much the lighter. Reactants and products are each at their lowest found, and apart, from runs that aren't among those timed here. Free molecules and solids were relaxed in rev-vdW-DF2 too, in cells and meshes of their own, and each method has one cutoff for them and the slab. Atoms count as bonded within 1.22 times the sum of their covalent radii plus 0.1 Å, and hollows of different stacking aren't told apart.", "search": "The learned potential PET-MAD began 18 scans and 40 guesses with the bonds half made, and refined the lowest, which it also tried at 24 other places. Another learned potential climbed from 32 copies of the lowest tops. DFT tried 2 of the lowest paths, and a lower one may exist. Moves between sites and conformers are taken to be faster than the step. One calculator jumped between all these structures, which is the likely cause of any warning on its trajectory's energy.", "known_errors": ["Against 15 barriers of small molecules on Ru, Rh, Ir and NiAl, derived from measurements (three are those of functionals that match molecular beams, one of them RPBE), the mean absolute error was 0.41 eV (46% of the mean size) in rev-vdW-DF2, 0.50 (55%) in r²SCAN+rVV10, 0.35 (39%) in optB88-vdW and 0.16 (18%) in RPBE. On average rev-vdW-DF2 put the 7 from the gas 0.56 eV (77%) too low, the 5 splittings on the surface 0.29 eV (31%) too low and the 3 recombinations 0.28 eV (22%) too high. In rev-vdW-DF2, 29 differences between them of over 0.2 eV (0.87 on average) were 58% off, and 86% had the right sign. So rev-vdW-DF2 missed our pass mark (0.2 eV and 25%, with differences under 50% off and 85% right in sign). RPBE met it. Trends between faces are barely tested. No measured case had a halogen, a precursor or a large ligand, or was on Mo or a silicide.", "A random 162 steps were searched again on PET-MAD alone, about three times as hard and from another seed. In rev-vdW-DF2 its top was over 0.1 eV lower (about 14% of a typical barrier) in 24, and that much higher in 11. Only 10 of the lower ones were converged saddles that lead to the products, and those were at most 0.5 eV lower.", "As a test of the program alone, VASP made r²SCAN+rVV10 single points on the same structures for 1099 steps of smaller fragments without spin. Its barriers differed from our DFT code's by a mean 0.004 eV (0.6% of their mean size), and by at most 0.03."], "outcome": "The top is a saddle that was converged on DFT's forces, with a negative curvature along its mode. DFT relaxations from its two sides gave the structures before and after it. Those could stop at 0.05 eV/Å, so either may be a shelf and no true minimum.", "top_above_the_reactants_eV": {"rev-vdW-DF2": 0.02, "r²SCAN+rVV10": 0.02, "optB88-vdW": 0.03, "RPBE": 0.05, "range": "0.03 eV, of values near zero (0.01 eV without RPBE)"}, "top_above_the_free_molecule_eV": {"rev-vdW-DF2": -2.54, "r²SCAN+rVV10": -2.79, "optB88-vdW": -2.47, "RPBE": -1.81, "range": "0.98 eV, 41% of their mean size (0.32 eV without RPBE)", "signs": "agree"}, "reaction_energy_eV": {"rev-vdW-DF2": -1.14, "r²SCAN+rVV10": -1.32, "optB88-vdW": -1.05, "RPBE": -1.06, "range": "0.27 eV, 24% of their mean size (0.27 eV without RPBE)", "signs": "agree"}, "rates": {"about": "By transition-state theory, at kT/h over the highest in free energy of the top and the two sides, with no tunnelling, diffusion or count of equivalent paths. Where two fragments meet, a constant is per site, and is to be multiplied by both coverages. The adsorbate's atoms vibrate harmonically on a rigid slab, with imaginary modes and those under 50 cm⁻¹ raised to that, which understates the entropy of what is loosely bound.", "°C": [200, 300, 400], "forward": {"rev-vdW-DF2_zero_point_change_to_the_top_eV": -0.02, "rev-vdW-DF2_prefactor_over_the_top_at_300_°C_per_s": "5.7e+12", "log10_rate_constant_per_s": {"rev-vdW-DF2": [12.7, 12.8, 12.8], "r²SCAN+rVV10": [12.7, 12.7, 12.8], "optB88-vdW": [12.6, 12.7, 12.7], "RPBE": [12.4, 12.5, 12.5], "range": [0.3, 0.3, 0.3], "range_without_RPBE": [0.1, 0.1, 0.1]}}, "backward": {"rev-vdW-DF2_zero_point_change_to_the_top_eV": 0.02, "rev-vdW-DF2_prefactor_over_the_top_at_300_°C_per_s": "2.8e+12", "log10_rate_constant_per_s": {"rev-vdW-DF2": [0.0, 2.2, 3.7], "r²SCAN+rVV10": [-1.9, 0.6, 2.3], "optB88-vdW": [0.9, 2.9, 4.3], "RPBE": [0.5, 2.6, 4.0], "range": [2.8, 2.3, 2.0], "range_without_RPBE": [2.8, 2.3, 2.0]}}, "from_the_gas": {"about": "Of an ideal gas that is trapped at every collision, and then either leaves or takes this step, on 15 sites a nm².", "collisions_per_site_and_s_at_10_Pa": [12000.0, 11000.0, 9700.0], "log10_chance_per_collision": {"rev-vdW-DF2": [0.0, 0.0, 0.0], "r²SCAN+rVV10": [0.0, 0.0, 0.0], "optB88-vdW": [0.0, 0.0, 0.0], "RPBE": [0.0, 0.0, 0.0], "range": [0.0, 0.0, 0.0], "range_without_RPBE": [0.0, 0.0, 0.0]}}}, "in_rev-vdW-DF2": {"apart": {"BH2Cl*": "B to 3 Mo; H to 1 Mo (×2); Cl to 1 Mo", "BH2*": "B to 4 Mo; H to 1 Mo (×2)", "Cl*": "Cl to 3 Mo"}, "along_the_path": {"before": {"eV_against_the_top_on_the_structures_mesh": -0.01, "parting_B1–Cl4_Å": 2.02, "bonded": "B to 3 Mo; H to 1 Mo (×2); Cl to 1 Mo"}, "top": {"eV_against_the_top_on_the_structures_mesh": 0.0, "parting_B1–Cl4_Å": 2.17, "bonded": "B to 3 Mo; H to 1 Mo (×2); Cl to 1 Mo"}, "after": {"eV_against_the_top_on_the_structures_mesh": -0.96, "parting_B1–Cl4_Å": 3.27, "bonded": "B to 4 Mo; H to 1 Mo (×2); Cl to 2 Mo"}}, "at_the_top": {"bonds_to_the_slab_Å": {"B1–Mo(s)": [2.22, 2.51, 2.51], "H2–Mo(s)": [2.09], "H3–Mo(s)": [2.09], "Cl4–Mo(s)": [2.5]}, "own_bonds_Å": {"B1–H2": 1.25, "B1–H3": 1.25, "B1–Cl4": 2.17}, "bader_charge_e": -0.92, "bader_charges_e": {"B1": 0.78, "H2": -0.57, "H3": -0.57, "Cl4": -0.57}, "work_function_eV": {"clean": 4.27, "with_it": 4.46}, "d_band_centre_of_the_bonded_atoms_when_clean_eV": -0.12, "largest_move_of_a_slab_atom_Å": 0.09, "wavenumbers_cm-1": "159i 79 97 210 343 478 631 792 796 1186 2117 2143", "structure_Å": "B1 0.00 0.00 1.24; H2 0.70 0.89 1.79; H3 0.32 -1.08 1.79; Cl4 -1.95 0.38 2.11; Mo(s) -0.91 0.18 -0.77; Mo(s) 0.81 2.07 0.07; Mo(s) -0.01 -2.22 0.07; Mo(s) -3.40 0.65 0.08"}}, "notes": ["No barrier was sought between the gas and its adsorbed state."], "run_times": ["a search for a fragment's poses with the learned potential PET-MAD (88 atoms): 291 s on 16 vCPUs (Intel Xeon).", "a search for a step's saddles with the learned potential PET-MAD (88 atoms): 1,164 s on 16 vCPUs (AMD EPYC).", "rev-vdW-DF2 search for a saddle and its ends in our DFT code, with the learned potential PET-MAD choosing the steps, 2 runs (88 atoms): 1,445 to 3,538 s each on 16 vCPUs (Intel Xeon).", "rev-vdW-DF2 relaxation of a slab in our DFT code (84 atoms): 71 s on 16 vCPUs (Intel Xeon).", "rev-vdW-DF2 single point on a slab in our DFT code, with a search for lower electronic states, 3 runs (84 to 88 atoms): 55 to 929 s each on 16 vCPUs (AMD EPYC, Intel Xeon).", "r²SCAN+rVV10 single point on a slab in our DFT code, with a search for lower electronic states, 2 runs (84 to 88 atoms): 183 to 185 s each on 16 vCPUs (AMD EPYC).", "optB88-vdW single point on a slab in our DFT code, with a search for lower electronic states, 2 runs (84 to 88 atoms): 81 to 107 s each on 16 vCPUs (AMD EPYC, Intel Xeon).", "RPBE single point on a slab in our DFT code, with a search for lower electronic states, 2 runs (84 to 88 atoms): 79 to 168 s each on 16 vCPUs (AMD EPYC, Intel Xeon).", "searches for saddles and their ends with a learned potential, and not DFT (88 atoms): 33 s on one shared H100.", "rev-vdW-DF2 force constants of an adsorbate by finite differences in our DFT code (88 atoms): 515 s on 16 vCPUs (AMD EPYC)."]}